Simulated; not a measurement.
{"title": "H₂O breaking the Ge–Ge back bond of (*Ge)₂(*GeH)Ge(OH), on Ge(100)-(2×1), with one H on each dimer atom", "sort": "cleavage of a back bond", "process": "chemical etching, by neutral molecules or atoms in a vacuum, with no ions, light or solvent", "equation": "(*Ge)₂(*GeH)Ge(OH) + H₂O(g) → (*Ge)(*GeH)Ge(OH)₂ + *GeH", "notation": "A star marks an atom that is bound to the rest of the solid, a dot a dangling bond, and (g) one molecule or atom in the gas.", "surface": "Ge(100)-(2×1), with one H on each dimer atom. On the reacting Ge atom, OH took the place of H.", "molecules": ["H₂O, water"], "series": [{"series": "A molecule breaks one of a surface atom's bonds (the proton's relay: none; the surface: Ge(100)-(2×1), with one H on each dimer atom; the site: 1; the bond: to *Ge (a back bond); the atom's end groups: (OH); the atom's bonds to the solid: 3)", "what_changes": "the etchant", "here": "H₂O"}, {"series": "A molecule breaks one of a surface atom's bonds (the etchant: H₂O; the surface: Ge(100)-(2×1), with one H on each dimer atom; the site: 1; the bond: to *Ge (a back bond); the atom's end groups: (OH); the atom's bonds to the solid: 3)", "what_changes": "the proton's relay", "here": "none"}, {"series": "A molecule breaks one of a surface atom's bonds (the etchant: H₂O; the proton's relay: none; the surface: Ge(100)-(2×1), with one H on each dimer atom; the site: 1; the atom's end groups: (OH); the atom's bonds to the solid: 3; the kind of bond: one to the solid)", "what_changes": "the bond", "here": "to *Ge (a back bond)"}, {"series": "A molecule breaks one of a surface atom's bonds (the etchant: H₂O; the proton's relay: none; the surface: Ge(100)-(2×1), with one H on each dimer atom; the site: 1; the bond: to *Ge (a back bond); the atom's bonds to the solid: 3)", "what_changes": "the atom's end groups", "here": "(OH)"}, {"series": "A molecule breaks one of a surface atom's bonds (the etchant: H₂O; the proton's relay: none; the atom's end groups: (OH); the atom's bonds to the solid: 3; the kind of bond: one to the solid)", "what_changes": "the surface and its site, and where an atom has unlike bonds the one that breaks", "here": "Ge(100)-(2×1), with one H on each dimer atom; site 1; (*Ge)₂(*GeH)Ge(OH); bond to *Ge (a back bond)"}, {"series": "A molecule breaks one of a surface atom's bonds (the etchant: H₂O; the proton's relay: none; the surface: Ge(100)-(2×1), with one H on each dimer atom; the site: 1; the atom's end groups at first: (OH); the kind of bond: one to the solid; the earlier steps' gas: H₂O)", "what_changes": "the number of earlier steps on that atom, and where an atom has unlike bonds the one that breaks", "here": "0, (*Ge)₂(*GeH)Ge(OH), bond to *Ge (a back bond)"}], "method": {"slab": "The slab was cut from the bulk crystal, with 7 atomic layers and an H-capped back. The lowest 2 layers and their H are held. For this record DFT relaxed all but the 32 held atoms of the slab's 81 (Ge₅₆H₂₄O), in a periodic cell of 11.31 by 11.31 Å at 90° (1.28 nm²) that is 25 Å high. The cell's sides and the held atoms' places were set beforehand, with our DFT code, another plane-wave PAW code.", "dft": "Plane-wave PAW DFT in VASP 6.6.1, with a cutoff of 500 eV, a 2×2 mesh of k-points shifted from Γ by 0.5 and 0.5 of a step, Gaussian smearing of 0.01 eV and a dipole correction. Each gas is one molecule in a box, at the same cutoff. The PAW datasets are VASP's Ge_GW, Ge_d, H_GW and O_GW_new, whose projectors are applied in real space on slabs. Of an element's two, the one with the d shell as valence is for its atoms in the bonds that the search named, those that leave, those bound to N, O or F before the step, and a gas's. Structures were converged on r²SCAN+rVV10's own forces, to 0.045 eV/Å unless a doubt says otherwise, by our optimiser, in which a learned potential only chooses the next point. Each energy is then a single point from a fresh start, with its total moment held at a whole number. Where a closed shell on a slab had orbitals that polarise easily, or a narrow gap, a start with opposed moments was tried too, and a triplet if that won, if the gap was narrow or, in r²SCAN+rVV10, if one atom had filled and empty levels close together. A molecule with a small gap was tried at other total moments. Other methods began from r²SCAN+rVV10's moments, and on a slab kept an open shell's total. The lowest state is given, and that search can miss a lower one. The values in HSE06-D3(BJ), rev-vdW-DF2 and RPBE are such single points on r²SCAN+rVV10's structures, and not those methods' own minima or saddles. RPBE has no dispersion term, so can put a state that dispersion binds, as it does a large adsorbed molecule, far too high. Short launches in RPBE start each run, seed its spins, and print the charges of r²SCAN+rVV10's orbitals, which they then hold still. Their energies and forces, of which VASP can warn, aren't used. HSE06's exact exchange is on VASP's coarser grid (PRECFOCK = Fast), which by an estimate puts about 1% of such cases off by 0.02 to 0.05 eV, or over 10% of a small value.", "search": "Paths were searched with the potential PET-MAD (PET-MAD-S 1.6, learned from r²SCAN without spin), with D3(BJ) added. From 2 choices of reacting atoms it relaxed 110 poses with the bonds half made, tried to climb from 16 of them to saddles, and drove the bonds from 10 other starts, and found 24 paths, repeats included. 2 of the lowest paths were then tried in DFT. The record gives one that runs downhill from the gas if there is one, and otherwise the lowest, preferring those without side reactions. Each saddle has a negative curvature in DFT, and was followed down on both sides. A lower path, or another reaction altogether, may exist. Any barrier between the gas and the path's start wasn't searched for in DFT. Beside those counts, a second search from 32 new starts, with another learned potential, offered DFT no further path. The lowest product was also sought by a second search, from new starts.", "clusters": "A value “on a cluster” is the slab's in HSE06-D3(BJ), plus the named method's less HSE06-D3(BJ)'s on H18Ge9O2, which is cut from each structure around the reacting atoms, with H on its 12 cut bonds. A gas is its own cluster. Those runs are PySCF's, all-electron and scalar-relativistic (X2C), with density fitting and no counterpoise correction. The functionals are in x2c-TZVPPall with added diffuse functions, and the VV10 and rVV10 terms are evaluated on densities that were converged without them. Whatever the cluster leaves out, such as most of a molecule's binding by dispersion, stays the hybrid's. As a test of the cut, the change from r²SCAN+rVV10 to HSE06-D3(BJ) in the barrier differs by 0.01 eV between cluster and slab, or 1% of that value. In six steps of deposition, ωB97M-V's values on a cluster lay a mean 0.07 eV (6%) from its values on the whole slab in our DFT code, mostly binding more, and 0.19 eV (25%) for one adsorption.", "zero_point_terms": "They are harmonic, from the vibrations of 14 atoms at and around the reacting bonds, with all the others held. DFT's are from central differences of 0.03 Å, which soften the turning of an X–H, so that a free H₂'s or HF's reads up to about 200i cm⁻¹. "}, "known_errors": ["Where 17 saddles from the same search were set against experiments, mostly for small molecules on silicon and metals, r²SCAN+rVV10's energy from the gas was off by 0.38 eV on average (70% of their mean size), and too low in 16. Against seven measured activation energies of eliminations from silanes, halodisilanes and germanes in the gas, r²SCAN+rVV10 with zero-point terms was off by 0.18 eV on average (8%), and missed our mark on the changes between like reactions (0.28 eV off, or about 100% of their mean size). On those molecules ωB97M-V (7%) and CCSD(T) (5%) met our marks. The highest step of one atom's removal didn't predict the measured activation energies of eight whole etches of Si and SiO₂, and missed our mark. Three of those, all by halogens or their atoms, had a stage for which no path to a stable product was found, and the other five were off by 0.8 eV on average (about 80%). These checks, and any counts of repeated searches, are from calculations in our DFT code, another code. The quickest 26 of 28 steps that were searched afresh in both codes had the same sort of outcome, though in one a search found only a part of the path. Their r²SCAN+rVV10 barriers and other energies differed by a mean 0.018 eV (under 2%), and by at most 0.05 eV but for two reaction energies (0.13 and 0.28 eV), whose searches probably found different products. The other 2 weren't compared.", "In a random 44 steps with a whole barrier, a harder search from another seed moved that by a mean 0.04 eV (3%), and lowered no highest saddle by over 0.05 eV, but in two it found only a barrier 0.3 or 0.5 eV (5 or 48%) higher. Of eight with a partial or stray path, it lowered one by 1.05 eV (75% of those barriers' mean). Of 11 with no barrier, it gave a saddle in one. ", "Energies are electronic ones, extrapolated to no smearing, with no zero-point, thermal or entropy terms and no spin–orbit coupling. They hold for this slab and coverage, and the slab's size wasn't varied for this case."], "reacting_bonds": {"mechanism_searched": "The reacting Ge atom gains OH, and the Ge atom from which it parts gains H.", "site_and_mechanism": "directly", "bonds_to_form": ["Ge49–O82", "Ge41–H83"], "bonds_to_break": ["O82–H83", "Ge49–Ge41"]}, "outcome": "One saddle was found on the path.", "values": [{"quantity": "barrier", "definition": "The energy of the saddle less that of the path's start.", "eV": {"r²SCAN+rVV10": 1.66, "HSE06-D3(BJ)": 1.8, "rev-vdW-DF2": 1.61, "RPBE": 1.71, "ωB97M-V on a cluster": 1.84}, "agreement": "The slab's 3 methods with dispersion span 0.19 eV, or 11% of r²SCAN+rVV10's value.", "zero_point_term_to_add_eV": {"r²SCAN+rVV10": -0.12}}, {"quantity": "saddle's energy from the gas", "definition": "The energy of the saddle less that of the reactants apart. It's negative where the saddle lies below the gas's level.", "eV": {"r²SCAN+rVV10": 1.15, "HSE06-D3(BJ)": 1.34, "rev-vdW-DF2": 1.14, "RPBE": 1.63, "ωB97M-V on a cluster": 1.36}, "agreement": "The slab's 3 methods with dispersion agree on the sign, and span 0.20 eV, or 17% of r²SCAN+rVV10's value. RPBE, without dispersion, has the same sign as r²SCAN+rVV10.", "zero_point_term_to_add_eV": {"r²SCAN+rVV10": -0.05}}, {"quantity": "reverse barrier", "definition": "The energy of the saddle less that of the path's end.", "eV": {"r²SCAN+rVV10": 0.75, "HSE06-D3(BJ)": 0.78, "rev-vdW-DF2": 0.67, "RPBE": 0.74, "ωB97M-V on a cluster": 0.92}, "agreement": "The slab's 3 methods with dispersion span 0.11 eV, or 15% of r²SCAN+rVV10's value.", "zero_point_term_to_add_eV": {"r²SCAN+rVV10": -0.04}}, {"quantity": "adsorption energy", "definition": "The energy of the path's start less that of the reactants apart. It's negative where the gas binds, before it reacts. Only places near the reacting sites were searched.", "eV": {"r²SCAN+rVV10": -0.5, "HSE06-D3(BJ)": -0.46, "rev-vdW-DF2": -0.47, "RPBE": -0.09, "ωB97M-V on a cluster": -0.47}, "agreement": "The slab's 3 methods with dispersion agree on the sign, and span 0.04 eV, or 8% of r²SCAN+rVV10's value. RPBE, without dispersion, has the same sign as r²SCAN+rVV10.", "zero_point_term_to_add_eV": {"r²SCAN+rVV10": 0.07}}, {"quantity": "reaction energy", "definition": "The energy of the path's end less that of the reactants apart. It's negative where the step releases energy. The product is the minimum in which this path ends, and may not be the lowest.", "eV": {"r²SCAN+rVV10": 0.4, "HSE06-D3(BJ)": 0.57, "rev-vdW-DF2": 0.47, "RPBE": 0.88, "ωB97M-V on a cluster": 0.45}, "agreement": "The slab's 3 methods with dispersion agree on the sign, and span 0.17 eV, or 42% of r²SCAN+rVV10's value. RPBE, without dispersion, has the same sign as r²SCAN+rVV10.", "zero_point_term_to_add_eV": {"r²SCAN+rVV10": 0.0}}], "rate_constants": {"about": "log₁₀ of rates in s⁻¹ over one saddle at one site, by harmonic transition-state theory. Each takes its method's energies, and r²SCAN+rVV10's quantum vibrations of the atoms that the zero-point terms cover, with those under 50 cm⁻¹ raised to that. The spread is that of the methods with dispersion. It isn't the whole error, since tunnelling, other paths, anharmonic motion and the other atoms' entropy are left out. None is given where a barrier is too low for the theory, or from a molecule that the method binds by under 3kT. They haven't been checked against measurements, and aren't rates of growth or etching.", "tables": [{"of": "From the gas over the saddle. It's for a free site and an ideal gas at 1 Torr, and holds while adsorbed molecules mostly desorb again. None is given where they would mostly fill the site.", "rates": [{"celsius": 25, "log10_per_second": {"r²SCAN+rVV10": -16.7, "HSE06-D3(BJ)": -20.0, "rev-vdW-DF2": -16.6, "RPBE": -24.7, "ωB97M-V on a cluster": -20.3}, "spread_in_decades": 3.7}, {"celsius": 250, "log10_per_second": {"r²SCAN+rVV10": -8.9, "HSE06-D3(BJ)": -10.8, "rev-vdW-DF2": -8.8, "RPBE": -13.5, "ωB97M-V on a cluster": -11.0}, "spread_in_decades": 2.2}, {"celsius": 600, "log10_per_second": {"r²SCAN+rVV10": -4.6, "HSE06-D3(BJ)": -5.7, "rev-vdW-DF2": -4.6, "RPBE": -7.4, "ωB97M-V on a cluster": -5.8}, "spread_in_decades": 1.2}]}, {"of": "From the path's start over the saddle. The molecule can desorb instead, so this doesn't rank gases by how readily they react.", "rates": [{"celsius": 25, "log10_per_second": {"r²SCAN+rVV10": -14.6, "HSE06-D3(BJ)": -17.1, "rev-vdW-DF2": -13.9, "RPBE": null, "ωB97M-V on a cluster": -17.7}, "spread_in_decades": 3.8}, {"celsius": 250, "log10_per_second": {"r²SCAN+rVV10": -3.7, "HSE06-D3(BJ)": -5.1, "rev-vdW-DF2": -3.3, "RPBE": null, "ωB97M-V on a cluster": -5.4}, "spread_in_decades": 2.1}, {"celsius": 600, "log10_per_second": {"r²SCAN+rVV10": 2.2, "HSE06-D3(BJ)": 1.3, "rev-vdW-DF2": 2.4, "RPBE": null, "ωB97M-V on a cluster": 1.1}, "spread_in_decades": 1.3}]}, {"of": "Backwards from the path's end over the saddle.", "rates": [{"celsius": 25, "log10_per_second": {"r²SCAN+rVV10": 0.4, "HSE06-D3(BJ)": 0.0, "rev-vdW-DF2": 1.7, "RPBE": 0.5, "ωB97M-V on a cluster": -2.4}, "spread_in_decades": 4.1}, {"celsius": 250, "log10_per_second": {"r²SCAN+rVV10": 5.6, "HSE06-D3(BJ)": 5.3, "rev-vdW-DF2": 6.3, "RPBE": 5.6, "ωB97M-V on a cluster": 4.0}, "spread_in_decades": 2.3}, {"celsius": 600, "log10_per_second": {"r²SCAN+rVV10": 8.3, "HSE06-D3(BJ)": 8.2, "rev-vdW-DF2": 8.8, "RPBE": 8.4, "ωB97M-V on a cluster": 7.4}, "spread_in_decades": 1.4}]}]}, "notes": ["A separate search over sites and conformers found no product of this equation alone that lies more than 0.05 eV below this path's."], "states": {"about": "All of these are r²SCAN+rVV10's, unless a key names another method. An atom's number is its place in the cell, and a bonded neighbour is any atom within about 1.3 times the sum of the covalent radii, which at a saddle can be a mere contact. Energies count from the surface before the step, with any arriving gas far away. An imaginary wavenumber is from DFT's curvature along a direction that the optimiser's model gave, so its size is roughly a lower limit. Stiff vibrations are the harmonic ones above 1300 cm⁻¹, of the atoms around the reacting bonds alone. A slab's gap and edges are those of the whole thin slab at its k-points, surface states and underside included, so they aren't the material's own. Those points omit Γ, so they can overstate even the slab's gap, and serve only to compare states. Where a molecule has no bound empty level, its LUMO is a state of its box. The dipole is the whole cell's, and is positive where its positive end is on top. Bader's charges are left out where their basins were doubtful, and on a slab with covalent bonds between like atoms, where their signs can mislead. Hirshfeld's are on another scale, and are usually several times smaller. ", "in_order": [{"state": "the surface before the step", "is": "a minimum", "lengths_Å": {"Ge49–Ge41": 2.46}, "stiff_vibrations_per_cm": [2065, 2072, 3788], "bonded_neighbours_Å": {"Ge41": "Ge56 2.45, Ge36 2.45, Ge49 2.46, Ge33 2.48", "Ge49": "O80 1.80, Ge42 2.44, Ge41 2.46, Ge52 2.52"}, "hirshfeld_charges_e": {"Ge41": -0.01, "Ge49": 0.17}, "gap_eV": {"r²SCAN+rVV10": 1.39, "HSE06-D3(BJ)": 1.75}, "band_edges_from_the_vacuum_eV": {"r²SCAN+rVV10": {"highest_filled": -4.93, "lowest_empty": -3.55}, "HSE06-D3(BJ)": {"highest_filled": -5.12, "lowest_empty": -3.37}}, "dipole_e_Å": -0.03}, {"state": "the arriving gas", "is": "a molecule of H₂O", "lengths_Å": {"O82–H83": 0.96}, "stiff_vibrations_per_cm": [1629, 3778, 3882], "bonded_neighbours_Å": {"O82": "H83 0.96, H84 0.96", "H83": "O82 0.96"}, "hirshfeld_charges_e": {"O82": -0.31, "H83": 0.15}, "homo_lumo_gap_eV": {"r²SCAN+rVV10": 7.19, "HSE06-D3(BJ)": 7.95}}, {"state": "the path's start", "is": "a minimum", "energy_eV": -0.5, "lengths_Å": {"Ge49–O82": 3.69, "Ge41–H83": 3.7, "O82–H83": 0.96, "Ge49–Ge41": 2.44}, "stiff_vibrations_per_cm": [1643, 2059, 2070, 3517, 3790, 3821], "bonded_neighbours_Å": {"Ge41": "Ge49 2.44, Ge56 2.44, Ge36 2.45, Ge33 2.47", "Ge49": "O80 1.83, Ge41 2.44, Ge42 2.45, Ge52 2.52", "O82": "H83 0.96, H84 0.98", "H83": "O82 0.96"}, "hirshfeld_charges_e": {"Ge41": 0.0, "Ge49": 0.17, "O82": -0.28, "H83": 0.14}, "gap_eV": {"r²SCAN+rVV10": 1.39, "HSE06-D3(BJ)": 1.75}, "dipole_e_Å": 0.09}, {"state": "the saddle", "is": "a saddle", "energy_eV": 1.15, "lengths_Å": {"Ge49–O82": 1.93, "Ge41–H83": 1.81, "O82–H83": 1.21, "Ge49–Ge41": 3.43}, "angles_deg": {"H83–O82–Ge49": 91, "Ge41–Ge49–O82": 61, "O82–H83–Ge41": 168, "Ge49–Ge41–H83": 38}, "imaginary_wavenumber_per_cm": 777, "stiff_vibrations_per_cm": [1310, 2037, 2077, 3714, 3754], "bonded_neighbours_Å": {"Ge41": "H83 1.81, Ge33 2.45, Ge56 2.45, Ge36 2.45", "Ge49": "O80 1.80, O82 1.93, Ge42 2.48, Ge52 2.48", "O82": "H84 0.97, H83 1.21, Ge49 1.93", "H83": "O82 1.21, Ge41 1.81"}, "hirshfeld_charges_e": {"Ge41": -0.06, "Ge49": 0.29, "O82": -0.2, "H83": 0.03}, "gap_eV": {"r²SCAN+rVV10": 1.26, "HSE06-D3(BJ)": 1.62}, "dipole_e_Å": 0.12}, {"state": "the path's end", "is": "a minimum", "energy_eV": 0.4, "lengths_Å": {"Ge49–O82": 1.8, "Ge41–H83": 1.54, "O82–H83": 2.33, "Ge49–Ge41": 3.63}, "stiff_vibrations_per_cm": [2076, 2078, 2099, 3771, 3780], "bonded_neighbours_Å": {"Ge41": "H83 1.54, Ge36 2.43, Ge56 2.43, Ge33 2.44", "Ge49": "O82 1.80, O80 1.82, Ge52 2.48, Ge42 2.52", "O82": "H84 0.97, Ge49 1.80", "H83": "Ge41 1.54"}, "hirshfeld_charges_e": {"Ge41": 0.05, "Ge49": 0.31, "O82": -0.31, "H83": -0.08}, "gap_eV": {"r²SCAN+rVV10": 1.42, "HSE06-D3(BJ)": 1.79}, "dipole_e_Å": 0.01}]}, "structures": {"about": "Positions in Å of the reacting groups and the atoms that hold them, with the vacuum along +z. The minima and saddles are r²SCAN+rVV10's. The slab is periodic in its plane, so two bonded atoms may be printed a cell apart.", "the path's start": "Ge33 2.82 5.66 12.74; Ge36 5.66 2.83 12.46; Ge41 4.30 4.15 14.02; Ge42 7.16 7.01 14.00; Ge49 6.19 5.11 15.21; Ge52 7.98 3.34 15.28; Ge56 3.36 2.29 15.29; O80 5.59 5.54 16.89; O82 2.83 5.76 16.60; H83 2.46 5.03 17.10; H84 3.78 5.76 16.84", "the saddle": "Ge33 2.80 5.61 12.69; Ge36 5.65 2.92 12.54; Ge41 4.31 4.27 14.08; Ge42 7.24 7.02 14.07; Ge49 7.06 5.30 15.84; Ge52 8.19 3.15 15.34; Ge56 3.33 2.33 15.20; O80 8.01 5.72 17.31; O82 5.32 5.42 16.67; H83 4.79 5.04 15.65; H84 5.19 4.76 17.36", "the path's end": "Ge33 2.75 5.66 12.64; Ge36 5.68 2.85 12.45; Ge41 4.19 4.13 13.89; Ge42 7.19 6.99 14.16; Ge49 6.93 5.25 15.98; Ge52 8.17 3.19 15.35; Ge56 3.36 2.33 15.28; O80 8.13 5.73 17.26; O82 5.42 5.16 16.95; H83 5.10 5.11 14.65; H84 5.68 5.13 17.88"}, "run_times": ["relaxations with the learned potential PET-MAD and D3(BJ) (81 atoms): 99 s on 8 vCPUs (AMD EPYC).", "search for the step's paths with the learned potential PET-MAD and D3(BJ) (84 atoms): 3,493 s on 16 vCPUs (AMD EPYC).", "starts for a second search with the learned potential PET-MAD and D3(BJ) (84 atoms): 289 s on 8 vCPUs (AMD EPYC).", "searches for saddles and their ends with a learned potential, and not DFT (84 atoms): 158 s on one shared H100.", "search for the lowest product with the learned potential PET-MAD and D3(BJ) (84 atoms): 194 s on 16 vCPUs (Intel Xeon).", "first guesses at the step's saddles with the learned potential PET-MAD and D3(BJ) (84 atoms): 355 s on 16 vCPUs (AMD EPYC).", "relaxations with a learned potential, and not DFT (84 atoms): 42 s on one shared H100.", "checks of the proposed structures with the learned potential PET-MAD and D3(BJ) (84 atoms): 15 s on 8 vCPUs (Intel Xeon).", "single points of a molecule or a capped cluster in HSE06-D3(BJ), ωB97M-V, r²SCAN+rVV10, in a triple-zeta basis, in PySCF (26 atoms): 377 s on 16 vCPUs (AMD EPYC).", "single points of a molecule or a capped cluster in HSE06-D3(BJ), ωB97M-V, r²SCAN+rVV10, in a triple-zeta basis, in PySCF (3 atoms): 12 s on 8 vCPUs (AMD EPYC).", "single points of a molecule or a capped cluster in HSE06-D3(BJ), ωB97M-V, r²SCAN+rVV10, in a triple-zeta basis, in PySCF, 3 runs (29 atoms): 353 to 407 s each on 32 vCPUs (AMD EPYC, Intel Xeon)."]}